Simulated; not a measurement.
{"step": "Ti(CH3CH(CH3)O)4* + H* → Ti(CH3CH(CH3)O)3* + CH3CH(CH3)OH*", "face": "C54-TiSi₂(131)", "about": "Part of a network of reactions for the thermal atomic layer deposition of TiSi2 on itself. The slab was cut from the crystal at rev-vdW-DF2's lattice (a = 4.805, b = 8.267, c = 8.541 Å), and is 7.5 Å thick, with its lowest 50% of atoms held and Si and Ti outermost. In rev-vdW-DF2 its surface energy is 10% above that of the lowest face that was tried, (111), at chemical potentials midway between those of the film's equilibria with its two neighbouring solids. In rev-vdW-DF2's tests of this slab with Cl, CO and an adatom, a finer k-mesh than the energies' moved an energy of adsorption by up to 0.01 eV (0.8%), a wider cell (where the site was the same) by 0.008 eV (0.5%), and more held layers by 0.01 eV (0.7%), where the percentages are of those energies' mean size. By rev-vdW-DF2's static energies this ending would take up more Si even at the film's Si-poor limit, so a lone fragment here binds to a face that would probably be partly covered. The film is taken to be this form of the crystal, though it may grow in another, or be amorphous.", "method": "Plane-wave PAW DFT in our DFT code. rev-vdW-DF2 made the structures and vibrations, from starts that learned potentials proposed, and r²SCAN+rVV10, optB88-vdW and RPBE are single points on those structures. optB88-vdW is close kin to rev-vdW-DF2, so their agreement shows little, and RPBE has no dispersion, so it binds large fragments too weakly. A star marks what is adsorbed. Each fragment is alone in its cell on a clean face, where a film that grows is crowded and rough. Energies are electronic, with no zero-point energy unless they say so. The slab is Ti40Si80, with its lowest 60 atoms held, in a cell of 1.84 nm² by 27.5 Å, with a dipole correction. Its k-mesh is 2×2 shifted for structures and 3×3 for energies, which are extrapolated from a Gaussian smearing of 0.2 eV. Each energy had a search for lower electronic states. rev-vdW-DF2's also tested for a magnet, and the other methods have spin only where it found one. Wavenumbers are with the slab held still, so by the reduced mass the stretch of a bond to one of its atoms is too low, by up to about half where that atom is much the lighter. Reactants and products are each at their lowest found, and apart, from runs that aren't among those timed here. For a metal complex that any cycle doses, a whole silane, H2, O2, O3 and N2O, that is only among the forms in which it lands from the gas. Atoms count as bonded within 1.22 times the sum of their covalent radii plus 0.1 Å, and hollows of different stacking aren't told apart.", "search": "The learned potential PET-MAD began 18 scans and 40 guesses with the bonds half made, and refined the lowest, which it also tried at 24 other places. Another learned potential climbed from 32 copies of the lowest tops. DFT tried 2 of the lowest paths, and a lower one may exist. Moves between sites and conformers are taken to be faster than the step. One calculator jumped between all these structures, which is the likely cause of any warning on its trajectory's energy.", "known_errors": ["Against 15 barriers of small molecules on Ru, Rh, Ir and NiAl, derived from measurements (three are those of functionals that match molecular beams, one of them RPBE), the mean absolute error was 0.41 eV (46% of the mean size) in rev-vdW-DF2, 0.50 (55%) in r²SCAN+rVV10, 0.35 (39%) in optB88-vdW and 0.16 (18%) in RPBE. On average rev-vdW-DF2 put the 7 from the gas 0.56 eV (77%) too low, the 5 splittings on the surface 0.29 eV (31%) too low and the 3 recombinations 0.28 eV (22%) too high. In rev-vdW-DF2, 29 differences between them of over 0.2 eV (0.87 on average) were 58% off, and 86% had the right sign. So rev-vdW-DF2 missed our pass mark (0.2 eV and 25%, with differences under 50% off and 85% right in sign). RPBE met it. Trends between faces are barely tested. No measured case had a halogen, a precursor or a large ligand, or was on Mo or a silicide.", "In all 26 whole reactions that were checked against tabulated enthalpies (of metal halides, carbonyls and RuO₄), all four methods put the way from the gaseous precursor to the film too far uphill, by a mean 1.6 to 1.9 eV a molecule (47% to 57% of the mean size). Their spread doesn't show this error, and how it's shared among the steps is unknown.", "A random 162 steps were searched again on PET-MAD alone, about three times as hard and from another seed. In rev-vdW-DF2 its top was over 0.1 eV lower (about 14% of a typical barrier) in 24, and that much higher in 11. Only 10 of the lower ones were converged saddles that lead to the products, and those were at most 0.5 eV lower.", "As a test of the program alone, VASP made r²SCAN+rVV10 single points on the same structures for 1099 steps of smaller fragments without spin. Its barriers differed from our DFT code's by a mean 0.004 eV (0.6% of their mean size), and by at most 0.03."], "outcome": "The top is a saddle that was converged on DFT's forces, with a negative curvature along its mode. DFT relaxations from its two sides gave the structures before and after it. Those could stop at 0.05 eV/Å, so either may be a shelf and no true minimum. It's the highest point of a path of several stages, not all of which DFT followed.", "top_above_the_reactants_eV": {"rev-vdW-DF2": 1.45, "r²SCAN+rVV10": 1.49, "optB88-vdW": 1.51, "RPBE": 1.45, "range": "0.06 eV, 4% of their mean size (0.06 eV without RPBE)"}, "reaction_energy_eV": {"rev-vdW-DF2": -0.69, "r²SCAN+rVV10": -0.76, "optB88-vdW": -0.58, "RPBE": -1.2, "range": "0.62 eV, 77% of their mean size (0.18 eV without RPBE)", "signs": "agree"}, "rates": {"about": "By transition-state theory, at kT/h over the highest in free energy of the top and the two sides, with no tunnelling, diffusion or count of equivalent paths. Where two fragments meet, a constant is per site, and is to be multiplied by both coverages. The adsorbate's atoms vibrate harmonically on a rigid slab, with imaginary modes and those under 50 cm⁻¹ raised to that, which understates the entropy of what is loosely bound.", "°C": [200, 300, 400], "forward": {"rev-vdW-DF2_zero_point_change_to_the_top_eV": -0.05, "rev-vdW-DF2_prefactor_over_the_top_at_300_°C_per_s": "8.7e+12", "log10_rate_constant_per_s": {"rev-vdW-DF2": [-2.0, 0.6, 2.5], "r²SCAN+rVV10": [-2.5, 0.3, 2.2], "optB88-vdW": [-2.7, 0.1, 2.0], "RPBE": [-2.1, 0.6, 2.5], "range": [0.7, 0.5, 0.5], "range_without_RPBE": [0.7, 0.5, 0.5]}}, "backward": {"rev-vdW-DF2_zero_point_change_to_the_top_eV": -0.17, "rev-vdW-DF2_prefactor_over_the_top_at_300_°C_per_s": "2.6e+11", "log10_rate_constant_per_s": {"rev-vdW-DF2": [-9.5, -5.9, -3.3], "r²SCAN+rVV10": [-10.7, -6.8, -4.1], "optB88-vdW": [-9.0, -5.4, -2.9], "RPBE": [-15.0, -10.4, -7.1], "range": [6.0, 5.0, 4.2], "range_without_RPBE": [1.7, 1.4, 1.2]}}}, "in_rev-vdW-DF2": {"apart": {"Ti(CH3CH(CH3)O)4*": "Ti to 1 Si and 2 Ti; O to 1 Ti (×2)", "H*": "H to 2 Ti", "Ti(CH3CH(CH3)O)3*": "Ti to 3 Si and 2 Ti; O to 1 Ti (×2)", "CH3CH(CH3)OH*": "O to 1 Ti"}, "along_the_path": {"before": {"eV_against_the_top_on_the_structures_mesh": -1.08, "parting_Ti1–O23_Å": 2.06, "forming_O23–H46_Å": 2.48, "bonded": "Ti to 1 Si and 2 Ti; O to 1 Ti (×2); H to 1 Si and 1 Ti"}, "top": {"eV_against_the_top_on_the_structures_mesh": 0.0, "parting_Ti1–O23_Å": 2.37, "forming_O23–H46_Å": 1.29, "bonded": "Ti to 3 Si and 2 Ti; O to 1 Ti (×2); H to 1 Si and 1 Ti"}, "after": {"eV_against_the_top_on_the_structures_mesh": -0.39, "parting_Ti1–O23_Å": 2.59, "forming_O23–H46_Å": 0.98, "bonded": "Ti to 2 Si and 2 Ti; O to 1 Ti (×2)"}}, "at_the_top": {"bonds_to_the_slab_Å": {"Ti1–Si(s)": [2.73, 2.98, 3.17], "Ti1–Ti(s)": [3.09, 3.16], "O23–Ti(s)": [2.06], "O34–Ti(s)": [1.95], "H46–Si(s)": [1.86], "H46–Ti(s)": [2.06]}, "own_bonds_Å": {"C2–C6": 1.53, "C6–C8": 1.52, "Ti1–O12": 1.8, "C6–O12": 1.42, "C13–C17": 1.52, "C17–C19": 1.52, "Ti1–O23": 2.37, "C17–O23": 1.47, "C24–C28": 1.52, "C28–C30": 1.52, "Ti1–O34": 2.08, "C28–O34": 1.46, "C35–C39": 1.52, "C39–C41": 1.53, "Ti1–O45": 1.83, "C39–O45": 1.42}, "bader_charge_e": -0.28, "bader_charges_e": {"Ti1": 1.89, "C2": 0.03, "C6": 0.53, "C8": 0.02, "O12": -1.1, "C13": 0.01, "C17": 0.44, "C19": 0.01, "O23": -1.09, "C24": 0.01, "C28": 0.47, "C30": 0.01, "O34": -1.15, "C35": 0.02, "C39": 0.54, "C41": 0.02, "O45": -1.08}, "work_function_eV": {"clean": 4.37, "with_it": 3.7}, "d_band_centre_of_the_bonded_atoms_when_clean_eV": 0.95, "largest_move_of_a_slab_atom_Å": 0.2, "wavenumbers_cm-1": "1296i 21 45 47 51 61 65 78 80 87 99 102 103 109 116 124 130 141 149 173 197 204 215 220 226 236 239 245 269 271 279 280 302 322 344 378 401 409 421 422 428 435 442 453 485 507 564 581 780 814 838 843 872 887 893 896 899 901 903 908 911 912 912 972 993 1083 1085 1100 1107 1109 1111 1114 1116 1143 1145 1145 1151 1182 1297 1301 1302 1305 1310 1316 1320 1332 1338 1339 1343 1343 1356 1357 1360 1361 1418 1420 1421 1422 1423 1425 1426 1427 1433 1436 1437 1439 1447 1448 1451 1454 2836 2918 2924 2925 2926 2928 2929 2930 2935 2939 2942 2956 2988 2994 2998 3000 3002 3002 3002 3003 3009 3010 3015 3017 3025 3027 3033 3039", "structure_Å": "Ti1 0.00 0.00 1.92; C2 -2.71 0.80 4.93; H3 -2.12 0.15 5.60; H4 -3.73 0.88 5.33; H5 -2.26 1.80 4.91; C6 -2.75 0.19 3.53; H7 -3.35 0.84 2.85; C8 -3.36 -1.21 3.54; H9 -2.79 -1.87 4.21; H10 -4.40 -1.16 3.89; H11 -3.36 -1.64 2.53; O12 -1.44 0.13 3.00; C13 -0.86 -4.25 3.41; H14 -0.79 -4.98 2.59; H15 -1.90 -3.88 3.44; H16 -0.64 -4.76 4.36; C17 0.14 -3.12 3.21; H18 0.05 -2.38 4.02; C19 1.57 -3.64 3.15; H20 2.27 -2.83 2.91; H21 1.84 -4.07 4.13; H22 1.67 -4.43 2.39; O23 -0.19 -2.36 1.99; C24 1.56 3.77 3.35; H25 1.46 4.34 4.29; H26 2.52 3.24 3.36; H27 1.58 4.49 2.52; C28 0.39 2.81 3.19; H29 0.36 2.11 4.04; C30 -0.94 3.55 3.11; H31 -1.16 4.03 4.08; H32 -1.76 2.86 2.86; H33 -0.90 4.33 2.34; O34 0.59 1.99 2.01; C35 3.81 -0.14 3.46; H36 4.01 -1.20 3.29; H37 4.00 0.40 2.52; H38 4.51 0.24 4.22; C39 2.37 0.08 3.92; H40 2.22 1.17 4.03; C41 2.07 -0.58 5.26; H42 2.70 -0.15 6.05; H43 1.02 -0.44 5.54; H44 2.28 -1.66 5.21; O45 1.46 -0.40 2.94; H46 -1.19 -2.91 1.37; Si(s) 1.14 -0.16 -0.55; Si(s) -1.74 -1.00 -0.53; Si(s) -1.72 1.42 -0.05; Ti(s) 0.99 2.31 0.13; Ti(s) 0.30 -2.49 0.00; Si(s) -2.42 -3.35 0.05"}}, "notes": ["Whatever has over nine atoms other than H is in a wider cell than the rest. Each energy is taken against its own cell's clean slab."], "run_times": ["a search for a fragment's poses with the learned potential PET-MAD (165 atoms): 5,538 s on 16 vCPUs (Intel Xeon).", "a search for a step's saddles with the learned potential PET-MAD (166 atoms): 5,683 s on 16 vCPUs (Intel Xeon).", "rev-vdW-DF2 search for a saddle and its ends in our DFT code, with the learned potential PET-MAD choosing the steps, 2 runs (166 atoms): 1,329 to 5,668 s each on 16 vCPUs (AMD EPYC, Intel Xeon).", "rev-vdW-DF2 relaxation of a slab in our DFT code (120 atoms): 102 s on 16 vCPUs (AMD EPYC).", "rev-vdW-DF2 single point on a slab in our DFT code, with a search for lower electronic states, 3 runs (120 to 166 atoms): 76 to 852 s each on 16 vCPUs (AMD EPYC, Intel Xeon).", "r²SCAN+rVV10 single point on a slab in our DFT code, with a search for lower electronic states, 2 runs (120 to 166 atoms): 217 to 779 s each on 16 vCPUs (AMD EPYC, Intel Xeon).", "optB88-vdW single point on a slab in our DFT code, with a search for lower electronic states, 2 runs (120 to 166 atoms): 125 to 669 s each on 16 vCPUs (AMD EPYC, Intel Xeon).", "RPBE single point on a slab in our DFT code, with a search for lower electronic states, 2 runs (120 to 166 atoms): 97 to 221 s each on 16 vCPUs (AMD EPYC, Intel Xeon).", "searches for saddles and their ends with a learned potential, and not DFT (166 atoms): 20 s on one shared H100.", "rev-vdW-DF2 force constants of an adsorbate by finite differences in our DFT code, 8 runs (166 atoms): 954 to 2,425 s each on 16 vCPUs (AMD EPYC, Intel Xeon)."]}